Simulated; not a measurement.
{"material": "amorphous SiO₂/largely crystalline HfO₂ with an oxide layer of 75% Ta and 25% Gd", "family": "dipole layers between amorphous silica and largely crystalline hafnia", "design": {"dopant": "Gd", "codopant": "Ta", "share": 75}, "added_cations_1e14_per_cm2": {"Gd": 1.81, "Ta": 5.44}, "method": "Learned potentials made this structure. NEP89 quenched the two films, and PET-MAD relaxed them, and then, with every mass set to 25 u, melted the middle of the stack at 5000 K, held it at 3200 K for 4.5 ps, cooled it to 1400 K in 9 ps and then to 100 K, and relaxed it. r²SCAN in VASP at 420 eV (PAW, Γ point, dipole correction) then relaxed it for up to 12 steps, towards 0.12 eV/Å. Atoms tagged 0 stayed where the potentials put them, and those tagged 2 moved as one body. A threshold shift is the vacuum step of a blank, which is the same stack with a layer of HfO₂, less this stack's. The learned potential is poor for open 4f shells, so it melted Y in place of Gd, and only the DFT relaxation tells the two apart. There Gd is trivalent, with its 4f electrons held in the core, so their levels are left out of the gap. Our DFT code has no PAW file of Eu, Gd or Yb with 4f in the core, so VASP calculated these cells. The undoped ones are our DFT code's.", "check_against_measurements": "This method missed its check: for six elements, differences between mean shifts were 0.32 V off, where 0.25 was allowed and predicting no change gives 0.44. That supports a large change's direction, and not its size. The other quantities are unchecked. Measured with Gd alone, in other stacks: about −0.35 V from a cap of unknown dose, though +0.11 V without the gate's silicon overlayer (Caraveo-Frescas et al., Applied Physics Letters, 2012).", "limits": "There is no silicon channel, gate metal or fixed charge, and the layer was put at the interface by hand. The potentials have no explicit long-range electrostatics. PET-MAD's energies favour large dipoles more than r²SCAN's do, so it probably exaggerates differences between layers. The slab's free faces can set its gap. The melt's height is fixed by an assumed volume for each oxide, which the added thickness mostly repeats.", "note": "This is one small glass. Its step scatters from glass to glass by 0.6 to 1.2 V, depending on the layer, so only the mean of many is a prediction. A state's shares are of its weight inside VASP's PAW spheres, and another division would give other shares.", "zero_of_the_shifts": "The blank only adds HfO₂ to HfO₂, which should shift nothing, yet its vacuum step lies 0.26 ± 0.05 V from that of the stack with no layer, for an unknown cause. So the zero of these shifts is unsure by about that much, and those from the blank were mostly more negative than the measured ones. This layer's mean shift is negative from the blank and positive from the stack with no layer, so the calculation doesn't show which way it moves a threshold.", "threshold_shift_of_all_cells_V": {"mean": -0.2, "standard_error": 0.069, "cells": 125, "mean_from_the_stack_with_no_layer": 0.067}, "r2SCAN": {"vacuum_step_hafnia_less_silica_eV": -0.303, "slab_gap_eV": 3.885, "highest_filled_state_shares": {"Si": 0.0, "O": 0.95, "Hf": 0.02, "Ta": 0.01, "Gd": 0.03}, "lowest_empty_state_shares": {"Si": 0.0, "O": 0.14, "Hf": 0.24, "Ta": 0.61, "Gd": 0.0}, "threshold_shift_V": -0.094, "largest_force_left_eV_per_angstrom": 0.112, "dopants": {"Gd": {"effective_coordination_number": 4.52, "oxygen_bond_angstrom": 2.224, "share_of_its_oxygens_on_Si": 0.6, "share_of_its_oxygens_on_Hf": 0.4}, "Ta": {"effective_coordination_number": 5.1, "oxygen_bond_angstrom": 1.943, "share_of_its_oxygens_on_Si": 0.25, "share_of_its_oxygens_on_Hf": 0.64}}, "Si_O_Si_bridges": 42, "oxygens_on_one_Si": 12, "O_O_bonds": 0}, "structure_from_the_learned_potentials": {"cell_angstrom": [10.5, 10.5, 31.0], "elements": "Si O O Si Si Si Si O O Si Si O Si O O O O O O Si O O Si O O O O Si O Si O Si O O O O O O Si O O O Si O Si O Si Si O Si O Si Si O O Si O O O O O O O Si O Si O O O O O O O O O O Hf O O O O O O Hf Hf O Hf Hf Hf Hf O Hf O O Hf Hf Hf O O O O O O Hf Hf O O O O O O O Hf O O Hf O O O O O Hf O Hf O O O O O O O Hf O Hf O Hf Hf O O O Hf O Hf Hf O O O O O Ta O O O O O Gd Ta O Ta O Ta Ta O O O O Gd O O Ta", "tags": "11100111110010101000110110011010100010101011100001110010100110110111010111121121121111111211121121112122112111212211122121112212122112112111221111111111111111111111111111", "positions_angstrom": [[8.984, 1.118, 13.139], [8.211, 6.408, 11.76], [2.276, 9.764, 12.609], [3.596, 3.694, 6.796], [5.059, 10.08, 8.616], [7.36, 5.065, 12.18], [1.749, 5.835, 13.242], [8.428, 0.266, 11.848], [3.764, 1.565, 14.538], [1.372, 8.557, 12.186], [6.963, 6.134, 8.383], [6.933, 4.547, 8.674], [9.418, 9.792, 11.044], [4.485, 0.013, 5.405], [7.681, 1.72, 18.729], [4.47, 0.942, 7.919], [0.398, 4.712, 16.88], [0.477, 1.61, 8.063], [4.698, 9.013, 7.468], [1.615, 8.083, 7.254], [2.614, 5.864, 9.7], [10.378, 6.011, 9.503], [4.222, 6.594, 6.749], [1.611, 2.538, 15.677], [3.764, 4.001, 10.857], [10.227, 4.294, 7.405], [6.672, 10.283, 8.782], [5.134, 9.21, 11.623], [5.816, 5.64, 12.3], [5.058, 1.201, 6.402], [7.876, 4.604, 13.616], [3.952, 9.093, 6.004], [10.234, 0.095, 9.937], [4.401, 7.62, 5.468], [2.312, 8.982, 6.045], [0.42, 6.954, 7.182], [8.657, 7.212, 15.195], [8.428, 6.353, 7.681], [2.974, 4.303, 9.51], [5.656, 6.439, 7.491], [10.311, 9.123, 12.275], [4.059, 3.789, 8.343], [4.528, 2.579, 11.091], [3.304, 1.55, 11.122], [7.095, 3.236, 9.621], [4.502, 2.638, 5.952], [7.608, 0.792, 7.883], [0.862, 3.185, 7.88], [8.03, 2.126, 8.755], [7.597, 7.619, 10.886], [1.28, 7.423, 13.42], [1.21, 6.24, 10.395], [9.959, 5.845, 7.921], [2.048, 3.235, 6.78], [8.779, 8.53, 10.287], [10.395, 0.1, 8.316], [6.735, 7.034, 9.675], [1.39, 3.783, 9.306], [3.802, 5.15, 6.147], [4.622, 9.596, 10.112], [5.22, 2.718, 12.527], [8.996, 0.065, 7.454], [4.282, 7.906, 12.157], [4.738, 6.6, 13.027], [0.916, 9.347, 8.055], [0.657, 3.848, 15.529], [5.74, 2.416, 9.995], [5.212, 10.482, 12.631], [6.688, 1.162, 6.567], [1.116, 5.423, 11.812], [2.917, 7.122, 7.663], [7.608, 3.905, 11.04], [3.406, 10.162, 21.524], [9.126, 4.711, 18.981], [8.788, 10.091, 20.821], [6.759, 0.202, 25.595], [4.822, 1.768, 19.526], [0.635, 10.088, 18.703], [8.689, 5.978, 23.955], [1.363, 3.439, 20.858], [1.14, 8.428, 21.132], [9.953, 3.938, 23.213], [3.363, 8.151, 16.33], [9.532, 0.791, 19.28], [9.4, 6.281, 16.691], [7.006, 7.922, 20.002], [2.306, 6.88, 20.346], [5.51, 6.782, 20.961], [0.149, 2.346, 22.189], [5.287, 5.778, 24.464], [9.09, 7.486, 21.78], [5.578, 2.323, 22.76], [4.364, 6.8, 19.269], [3.6, 9.369, 24.423], [6.818, 9.822, 20.885], [10.379, 5.9, 22.665], [7.626, 7.556, 23.248], [4.008, 2.346, 21.421], [3.792, 5.008, 20.7], [2.996, 0.985, 19.31], [6.671, 4.779, 25.438], [5.508, 3.706, 19.018], [0.391, 7.479, 23.718], [5.519, 9.82, 24.404], [8.664, 6.623, 19.919], [6.038, 8.445, 22.12], [7.433, 2.644, 23.505], [6.24, 5.997, 22.721], [5.096, 1.57, 17.407], [3.562, 7.337, 21.941], [2.011, 2.441, 23.339], [10.458, 1.678, 12.821], [2.763, 0.513, 23.167], [6.085, 7.849, 24.575], [0.233, 5.918, 20.585], [6.787, 0.313, 17.194], [2.822, 0.241, 16.838], [6.405, 0.234, 22.787], [4.645, 4.065, 23.441], [9.335, 2.555, 20.592], [3.533, 6.51, 24.966], [2.937, 3.96, 22.224], [6.167, 8.743, 17.034], [1.644, 9.001, 17.131], [8.568, 9.235, 23.866], [9.912, 0.77, 23.31], [0.553, 7.55, 16.336], [8.924, 2.365, 25.544], [8.85, 10.426, 17.497], [1.86, 5.604, 22.932], [4.48, 1.256, 23.991], [7.583, 3.43, 19.739], [6.463, 2.183, 20.925], [8.201, 0.894, 24.425], [0.006, 2.222, 18.091], [10.242, 9.321, 22.502], [8.326, 4.021, 24.639], [9.088, 7.403, 18.236], [5.795, 10.494, 19.335], [0.761, 0.559, 21.176], [2.483, 7.637, 23.722], [1.478, 9.568, 23.471], [0.517, 4.036, 19.023], [9.879, 1.194, 16.202], [6.127, 0.25, 15.292], [5.846, 3.057, 15.093], [4.837, 5.722, 17.026], [9.752, 3.097, 15.17], [1.132, 4.871, 14.367], [5.041, 7.489, 16.296], [3.198, 3.357, 17.745], [7.639, 1.989, 13.529], [7.922, 1.874, 16.243], [6.645, 8.61, 11.705], [2.108, 5.424, 18.817], [2.121, 1.339, 12.864], [7.646, 3.525, 15.199], [2.52, 8.466, 19.032], [3.435, 1.844, 16.421], [3.356, 5.788, 13.326], [4.047, 4.922, 18.583], [2.086, 10.057, 20.111], [7.895, 4.839, 16.475], [5.341, 7.135, 14.464], [1.442, 7.816, 10.766], [0.629, 10.15, 15.816], [10.016, 8.635, 14.603], [7.081, 5.384, 20.372], [9.109, 0.18, 14.479], [5.704, 1.401, 13.863]]}, "structure_after_r2SCAN": {"cell_angstrom": [10.5, 10.5, 31.0], "elements": "Si O O Si Si Si Si O O Si Si O Si O O O O O O Si O O Si O O O O Si O Si O Si O O O O O O Si O O O Si O Si O Si Si O Si O Si Si O O Si O O O O O O O Si O Si O O O O O O O O O O Hf O O O O O O Hf Hf O Hf Hf Hf Hf O Hf O O Hf Hf Hf O O O O O O Hf Hf O O O O O O O Hf O O Hf O O O O O Hf O Hf O O O O O O O Hf O Hf O Hf Hf O O O Hf O Hf Hf O O O O O Ta O O O O O Gd Ta O Ta O Ta Ta O O O O Gd O O Ta", "tags": "11100111110010101000110110011010100010101011100001110010100110110111010111121121121111111211121121112122112111212211122121112212122112112111221111111111111111111111111111", "positions_angstrom": [[9.013, 1.091, 13.142], [8.203, 6.369, 11.809], [2.278, 9.699, 12.654], [3.596, 3.694, 6.796], [5.059, 10.08, 8.616], [7.354, 5.016, 12.222], [1.701, 5.756, 13.273], [8.434, 0.233, 11.862], [3.806, 1.363, 14.6], [1.36, 8.504, 12.229], [6.963, 6.134, 8.383], [6.933, 4.547, 8.674], [9.423, 9.763, 11.053], [4.485, 0.013, 5.405], [7.573, 1.398, 18.812], [4.47, 0.942, 7.919], [0.362, 4.519, 16.957], [0.477, 1.61, 8.063], [4.698, 9.013, 7.468], [1.615, 8.083, 7.254], [2.625, 5.841, 9.735], [10.382, 5.998, 9.504], [4.222, 6.594, 6.749], [1.638, 2.421, 15.658], [3.751, 3.939, 10.875], [10.227, 4.294, 7.405], [6.672, 10.283, 8.782], [5.128, 9.134, 11.628], [5.8, 5.567, 12.314], [5.058, 1.201, 6.402], [7.846, 4.54, 13.668], [3.952, 9.093, 6.004], [10.223, 0.071, 9.935], [4.401, 7.62, 5.468], [2.312, 8.982, 6.045], [0.42, 6.954, 7.182], [8.564, 7.149, 15.362], [8.428, 6.353, 7.681], [2.98, 4.28, 9.525], [5.656, 6.439, 7.491], [10.314, 9.098, 12.286], [4.059, 3.789, 8.343], [4.525, 2.518, 11.094], [3.315, 1.47, 11.069], [7.099, 3.236, 9.625], [4.502, 2.638, 5.952], [7.608, 0.792, 7.883], [0.862, 3.185, 7.88], [8.03, 2.126, 8.755], [7.606, 7.575, 10.913], [1.243, 7.351, 13.448], [1.203, 6.194, 10.42], [9.959, 5.845, 7.921], [2.048, 3.235, 6.78], [8.786, 8.49, 10.313], [10.395, 0.1, 8.316], [6.749, 7.002, 9.694], [1.39, 3.783, 9.306], [3.802, 5.15, 6.147], [4.646, 9.547, 10.111], [5.17, 2.617, 12.56], [8.996, 0.065, 7.454], [4.285, 7.829, 12.181], [4.704, 6.504, 13.048], [0.916, 9.347, 8.055], [0.659, 3.72, 15.571], [5.748, 2.41, 10.004], [5.196, 10.401, 12.638], [6.688, 1.162, 6.567], [1.074, 5.36, 11.829], [2.917, 7.122, 7.663], [7.61, 3.885, 11.056], [3.33, 9.716, 21.625], [9.05, 4.352, 19.103], [8.742, 9.724, 20.858], [6.693, -0.231, 25.687], [4.804, 1.417, 19.646], [0.574, 9.822, 18.787], [8.623, 5.546, 24.047], [1.285, 3.054, 20.958], [1.052, 8.049, 21.2], [9.887, 3.505, 23.306], [3.323, 7.97, 16.41], [9.45, 0.468, 19.331], [9.405, 6.148, 16.753], [6.948, 7.515, 20.107], [2.238, 6.557, 20.434], [5.446, 6.375, 21.099], [0.086, 1.921, 22.294], [5.221, 5.346, 24.556], [9.016, 7.064, 21.885], [5.506, 1.912, 22.878], [4.245, 6.483, 19.468], [3.534, 8.937, 24.515], [6.788, 9.389, 20.99], [10.317, 5.466, 22.777], [7.56, 7.124, 23.341], [3.937, 1.897, 21.547], [3.772, 4.57, 20.795], [2.978, 0.64, 19.408], [6.605, 4.347, 25.53], [5.46, 3.364, 19.071], [0.325, 7.047, 23.811], [5.453, 9.388, 24.496], [8.601, 6.239, 20.019], [5.988, 8.014, 22.227], [7.367, 2.212, 23.597], [6.171, 5.569, 22.824], [5.045, 1.241, 17.501], [3.474, 6.918, 22.054], [1.945, 2.009, 23.432], [10.464, 1.68, 12.784], [2.697, 0.081, 23.259], [6.019, 7.416, 24.667], [0.156, 5.514, 20.688], [6.776, 0.126, 17.188], [2.711, 0.057, 16.885], [6.339, -0.199, 22.879], [4.579, 3.633, 23.533], [9.261, 2.149, 20.694], [3.467, 6.077, 25.059], [2.873, 3.535, 22.302], [6.105, 8.599, 17.076], [1.595, 8.804, 17.202], [8.502, 8.803, 23.958], [9.846, 0.337, 23.402], [0.531, 7.367, 16.361], [8.858, 1.933, 25.636], [8.804, 10.219, 17.501], [1.794, 5.172, 23.024], [4.414, 0.823, 24.083], [7.528, 3.083, 19.856], [6.389, 1.918, 21.048], [8.135, 0.462, 24.517], [-0.059, 1.955, 18.182], [10.187, 8.896, 22.609], [8.26, 3.588, 24.732], [9.122, 7.096, 18.397], [5.732, 10.16, 19.543], [0.744, 0.185, 21.32], [2.417, 7.205, 23.814], [1.412, 9.136, 23.563], [0.46, 3.746, 19.157], [9.844, 1.064, 16.276], [6.217, 0.101, 15.271], [5.844, 2.922, 15.156], [4.805, 5.561, 17.186], [9.75, 2.962, 15.209], [1.089, 4.798, 14.42], [5.001, 7.299, 16.363], [3.166, 3.107, 17.778], [7.644, 1.92, 13.561], [7.91, 1.752, 16.322], [6.646, 8.554, 11.735], [2.056, 5.078, 18.962], [2.155, 1.304, 12.874], [7.653, 3.406, 15.242], [2.412, 8.139, 19.087], [3.417, 1.631, 16.475], [3.31, 5.691, 13.313], [4.022, 4.619, 18.691], [2.036, 9.729, 20.197], [7.904, 4.715, 16.521], [5.274, 6.966, 14.518], [1.437, 7.764, 10.81], [0.536, 9.969, 15.957], [9.942, 8.533, 14.641], [7.01, 5.009, 20.482], [9.183, 0.155, 14.476], [5.71, 1.29, 13.891]]}, "run_times": ["melt and quench of 2 cells with the learned potential PET-MAD, 64 runs (170 atoms): 2,797 to 6,468 s each on 4 vCPUs (AMD EPYC, Intel Xeon).", "r²SCAN relaxation in VASP, 127 runs (170 atoms): 1,144 to 11,300 s each on 16 vCPUs (AMD EPYC, Intel Xeon).", "HSE06 single point in VASP, 4 runs (170 atoms): 1,618 to 2,633 s each on 16 vCPUs (AMD EPYC)."]}